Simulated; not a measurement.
{"formula": "La10In3Te3", "space_group": "P-62m", "property": "relaxed structure and formation energy", "method": {"name": "r²SCAN", "program": "dft", "known_error": "On alloys and other crystals with few anions or none in our tests, it missed measured formation enthalpies by 0.05 eV per atom and volumes by 1.5% on average. Its competing phases and elements may have used any of our builds. Put on one zero, their energies agreed within 0.13 meV per atom in nine of ten, but about one magnetic run in fifty ended in another state."}, "notes": ["The values with spin–orbit coupling rest on a further run, with no atom moved and the spins started along c. All the others leave it out.", "The hull is built from a list of measured and predicted phases of these elements, in the same method. Most of those were relaxed by a learned potential and then loosely by DFT, which in a few left the potential's cell as it was.", "The states at the Fermi level are averaged over about 0.1 eV.", "A label such as La1 counts that element's sites, in the structure's order.", "Our list of phases has no other structure of this formula, so none was compared."], "caution": "Some of these results are doubtful; see the notes after them.", "values": {"formation_energy_eV_per_atom": -0.917, "energy_above_hull_meV_per_atom": 58, "cohesive_energy_eV_per_atom": 4.25, "band_gap_eV": 0.0, "states_at_fermi_level_per_eV_per_atom": 0.82, "unenhanced_sommerfeld_coefficient_mJ_per_K2_per_mol_of_atoms": 1.94, "density_g_per_cm3": 6.5, "volume_Å3_per_atom": 33.79, "magnetic_order": "ferromagnetic", "kind_of_order_is_decided_in_this_method": true, "net_moment_μB_per_formula_unit": 1.9, "formation_energy_with_spin_orbit_eV_per_atom": -0.918, "band_gap_with_spin_orbit_eV": 0.0, "states_at_fermi_level_with_spin_orbit_per_eV_per_atom": 0.82, "dimensions_of_bonding": 3, "is_polar": false, "nearest_neighbours_Å": {"La–Te": 3.22, "La–La": 3.26, "La–In": 3.27}, "neighbours": {"La1": "3 In (2 at 3.27 and 1 at 3.46 Å), 2 Te at 3.62 Å and 10 La (4 at 4.05, 4 at 4.16 and 2 at 4.18 Å)", "La2": "3 Te (2 at 3.22 and 1 at 3.54 Å), 2 In at 3.64 Å and 10 La (4 at 4.02, 2 at 4.14 and 4 at 4.16 Å)", "La3": "8 La (2 at 3.26 to 3.52 and 6 at 4.02 to 4.05 Å), 3 Te at 3.41 Å and 3 In at 3.45 Å", "In": "9 La at 3.27 to 3.64 Å", "Te": "9 La at 3.22 to 3.62 Å"}, "lowest_mixture_of_other_formulas": [{"formula": "La4InTe3", "space_group": "I4/mmm", "share_of_atoms": 0.5, "formation_energy_eV_per_atom": -1.559, "structure_is_from": "Alexandria"}, {"formula": "La3In", "space_group": "P6_3/mmc", "share_of_atoms": 0.5, "formation_energy_eV_per_atom": -0.392, "structure_is_by_analogy": true}], "energy_above_that_mixture_meV_per_atom": 58}, "structure": {"cell": {"a": 9.593, "c": 6.784}, "sites": [["La", "3f", 0.2517, 0, 0], ["La", "3g", 0.7509, 0, 0.5], ["La", "4h", "1/3", "2/3", 0.2594], ["In", "3f", 0.6127, 0, 0], ["Te", "3g", 0.3822, 0, 0.5]], "relaxed_in": "r²SCAN", "before_relaxation": {"source": "a guess, made by putting other elements into a known structure and scaling its cell", "space_group": "P-62m", "cell": {"a": 9.528, "c": 6.809}, "sites": [["La", "3f", 0.2385, 0, 0], ["La", "3g", 0.7574, 0, 0.5], ["La", "4h", "1/3", "2/3", 0.2488], ["In", "3f", 0.6073, 0, 0], ["Te", "3g", 0.3889, 0, 0.5]]}}, "notes_on_the_results": {"notes": ["DFT reaches this structure both by itself and after a learned potential has taken the relaxation's first steps. No distortion of lower symmetry was looked for, except any that an order of spins or orbitals brings, so the crystal may be unstable against one.", "Through its 2 Te, La1 shares corners with 16 La (La–Te–La 70 to 139°). Through its 3 Te, La2 shares edges with 4 La, and corners with 16 La (La–Te–La 75 to 141°). Through its 3 Te, La3 shares a face with 1 La, edges with 3 La, and corners with 15 La (La–Te–La 70 to 141°). That count leaves out In.", "The formation energy is relative to double hcp La, tetragonal In and trigonal Te.", "The La₃In in the mixture lies 6 meV per atom below a measured form, which is in space group Pm-3m (COD 1538828).", "DFT often gives a metal weak moments that the real one lacks, so this one's may not be real.", "In its magnetic order, a distortion shifts atoms by up to 0.03 Å, which is averaged out in the structure that is given."]}, "run_times": {"relaxation_and_ground_state": ["The learned potential PET-MAD, first guess at the structure, which DFT may not use (16 atoms): 16 s on 4 vCPUs (AMD EPYC).", "r²SCAN single point, 4 runs (16 atoms): from 45 s (96 k-points, light settings) to 2.6 min (36 k-points, spin-polarised) on 4 vCPUs (Intel Xeon), summing to 6.5 min.", "r²SCAN single point, 7 runs (spin-polarised): from 27 s to 5.3 min (both of those: 16 atoms, 96 k-points, light settings) on 16 vCPUs, summing to 12 min.", "r²SCAN relaxation, 8 runs (16 atoms): from 25 s (96 k-points, 10 steps) to 5.2 min (216 k-points, spin-polarised, 4 steps) on 16 vCPUs, summing to 25 min.", "r²SCAN single point with band energies (16 atoms, 216 k-points, bands at 82 k-points, spin-polarised): 99 s on 16 vCPUs (AMD EPYC).", "r²SCAN single point with density of states (16 atoms, 45 k-points, 360-point k-mesh for the density of states, spin-polarised): 41 s on 16 vCPUs (AMD EPYC).", "r²SCAN+SOC single point with density of states (16 atoms, 45 k-points, 360-point k-mesh for the density of states): 8.7 min on 16 vCPUs (Intel Xeon).", "Together these used 13 vCPU-hours."]}}